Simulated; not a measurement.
{"material": "amorphous SiO₂/largely crystalline HfO₂ with an oxide layer of Al, at 3.6×10¹⁴ cations/cm²", "family": "thinner and thicker dipole layers between amorphous silica and largely crystalline hafnia", "design": {"dopant": "Al", "codopant": null, "share": 50, "cations": 4}, "added_cations_1e14_per_cm2": {"Al": 3.63}, "method": "Learned potentials made this structure. NEP89 quenched the two films, and PET-MAD relaxed them, and then, with every mass set to 25 u, melted the middle of the stack at 5000 K, held it at 3200 K for 4.5 ps, cooled it to 1400 K in 9 ps and then to 100 K, and relaxed it. r²SCAN at 500 eV (PAW, Γ point, dipole correction) then relaxed it for up to 12 steps, towards 0.12 eV/Å. Atoms tagged 0 stayed where the potentials put them, and those tagged 2 moved as one body. The undoped stacks' and crystalline oxides' values were calculated beforehand in the DFT code, with the same PAW files. A threshold shift is the vacuum step of a blank, which is the same stack with a layer of HfO₂, less this stack's. The blank's layer has as many cations as this one. What HSE06 adds to the blank is taken from a blank with eight. No cell was tested for whether bonds still join the silica to the hafnia.", "check_against_measurements": "At this dose the method failed its check. With La, Al and Y, mean shifts from the blank were 0.165 V off, where predicting no shift gives 0.166, though the three came out in the measured order. From the stack with no layer, which wasn't the check's zero, they were 0.05 V off. The measured values were interpolated or scaled from other doses, and the other elements and quantities are unchecked at this one. Measured with Al alone, in other stacks: +40 mV for each 10¹⁴/cm² (Suarez-Segovia et al., IEEE Electron Device Letters), and +0.12 V for 0.56 nm of its oxide (Zheng et al., IEEE Transactions on Electron Devices, 2022).", "limits": "There is no silicon channel, gate metal or fixed charge, and the layer was put at the interface by hand. The potentials have no explicit long-range electrostatics. PET-MAD's energies favour large dipoles more than r²SCAN's do, so it probably exaggerates differences between layers. The slab's free faces can set its gap. The melt's height is fixed by an assumed volume for each oxide, which the added thickness mostly repeats.", "note": "This is one small glass. Its step scatters from glass to glass by 0.6 to 1.2 V, depending on the layer, so only the mean of many is a prediction. A state's shares are as the DFT code divides it among the atoms, and another division would give other shares.", "zero_of_the_shifts": "The blank only adds HfO₂ to HfO₂, which should shift nothing, yet its vacuum step lies 0.21 ± 0.05 V from that of the stack with no layer, for an unknown cause. So the zero of these shifts is unsure by about that much, and those from the blank were mostly more negative than the measured ones.", "threshold_shift_of_all_cells_V": {"mean": 0.254, "standard_error": 0.081, "cells": 128, "mean_from_the_stack_with_no_layer": 0.468}, "r2SCAN": {"vacuum_step_hafnia_less_silica_eV": -2.174, "slab_gap_eV": 4.442, "highest_filled_state_shares": {"O": 0.96, "Si": 0.03, "Hf": 0.0, "Al": 0.0}, "lowest_empty_state_shares": {"O": 0.4, "Si": 0.01, "Hf": 0.58, "Al": 0.01}, "threshold_shift_V": 0.559, "largest_force_left_eV_per_angstrom": 0.091, "dopants": {"Al": {"effective_coordination_number": 4.03, "oxygen_bond_angstrom": 1.775, "share_of_its_oxygens_on_Si": 0.79, "share_of_its_oxygens_on_Hf": 0.43}}, "Si_O_Si_bridges": 39, "oxygens_on_one_Si": 18, "O_O_bonds": 0}, "structure_from_the_learned_potentials": {"cell_angstrom": [10.5, 10.5, 27.0], "elements": "O O Si O O O O Si O O O Si O O O Si O Si Si O O O O O O O Si O Si Si O O O Si O O Si O Si O Si O O O O Si O O Si O Si O O O O Si O O Si O O Si Si O O Si Si O Si Si O O O O Hf O O O O O O O O O Hf Hf O Hf Hf O O Hf O Hf O O O Hf O Hf Hf O O O O O O Hf Hf O O O Hf Hf O O Hf O Hf O O Hf O O O Hf O O O O Hf Hf O Hf O O O Hf O O O O Hf Hf O O O Al Al O Al Al O O", "tags": "1000100110000110010010110010011010101111100110011111001110000100111100112212111222122212111221121121212122212211121212112222122111122211211121211111111111", "positions_angstrom": [[6.402, 8.943, 9.748], [10.329, 9.98, 5.274], [3.38, 1.358, 5.977], [6.757, 5.049, 8.171], [0.605, 9.466, 9.848], [6.169, 8.656, 5.474], [4.841, 9.188, 7.656], [3.386, 9.029, 11.546], [5.105, 5.498, 12.623], [3.032, 5.545, 5.049], [8.821, 7.913, 5.35], [7.364, 7.682, 6.018], [7.902, 3.769, 6.202], [5.209, 6.066, 9.974], [3.498, 1.942, 10.473], [0.332, 0.782, 6.093], [10.494, 8.426, 7.383], [4.264, 2.032, 8.999], [10.331, 9.633, 8.472], [9.469, 2.91, 8.198], [9.154, 5.004, 10.047], [4.723, 3.605, 8.798], [6.555, 4.022, 10.703], [5.348, 0.804, 9.192], [10.488, 4.592, 6.494], [1.016, 7.548, 5.084], [9.988, 3.735, 9.502], [3.54, 8.05, 5.712], [9.413, 3.357, 6.638], [4.29, 6.182, 11.285], [9.765, 2.506, 13.52], [0.295, 0.471, 7.696], [9.97, 2.644, 10.697], [10.304, 8.426, 5.752], [4.19, 7.679, 11.998], [1.853, 0.997, 5.657], [8.957, 1.551, 14.516], [7.808, 4.656, 16.151], [3.955, 1.482, 11.98], [2.94, 8.095, 14.558], [0.215, 2.403, 12.142], [9.912, 2.078, 5.77], [6.963, 6.157, 5.714], [7.623, 0.98, 13.704], [0.882, 4.466, 8.969], [3.625, 4.202, 5.815], [1.872, 6.428, 7.215], [1.82, 8.728, 12.103], [7.81, 8.448, 9.087], [3.746, 9.241, 9.985], [5.835, 4.635, 9.423], [0.786, 0.903, 12.072], [3.558, 1.579, 7.584], [3.666, 2.724, 5.126], [5.563, 1.708, 12.168], [5.097, 9.693, 9.151], [3.801, 10.377, 12.285], [4.324, 0.111, 5.51], [2.386, 6.914, 5.731], [5.187, 4.408, 6.183], [7.48, 7.823, 7.617], [9.146, 6.269, 11.074], [4.714, 9.126, 6.055], [2.556, 3.998, 7.039], [0.144, 6.392, 11.791], [0.292, 7.409, 16.368], [6.402, 2.085, 13.474], [1.198, 3.638, 12.261], [6.7, 4.818, 6.56], [1.29, 4.928, 7.451], [9.884, 0.232, 14.868], [8.736, 9.747, 8.816], [6.426, 5.8, 21.886], [1.176, 8.554, 20.126], [4.3, 6.38, 14.349], [1.168, 5.826, 19.934], [4.12, 7.57, 17.023], [2.304, 6.013, 13.461], [5.489, 2.173, 14.854], [4.68, 8.556, 20.114], [4.678, 0.581, 19.929], [6.426, 0.55, 21.882], [9.544, 9.217, 12.472], [2.924, 5.802, 21.88], [9.929, 9.674, 20.423], [8.174, 1.837, 21.519], [1.157, 6.093, 16.472], [8.175, 7.086, 21.516], [1.107, 0.459, 17.772], [2.264, 0.536, 15.915], [7.051, 3.555, 13.45], [4.676, 1.839, 21.513], [4.675, 3.305, 20.124], [4.836, 0.785, 17.893], [6.282, 4.48, 18.214], [9.926, 8.239, 21.951], [5.804, 7.591, 14.745], [8.072, 0.432, 17.53], [6.424, 8.241, 21.938], [4.694, 5.768, 17.795], [4.676, 7.091, 21.508], [8.324, 1.954, 15.991], [6.424, 2.991, 21.947], [6.625, 1.838, 17.817], [1.172, 3.302, 20.123], [9.923, 5.797, 21.886], [8.182, 8.551, 20.126], [9.058, 9.096, 14.29], [9.921, 4.421, 20.416], [9.922, 2.989, 21.944], [7.766, 9.543, 15.972], [9.892, 4.646, 18.247], [8.24, 5.713, 17.719], [2.922, 4.422, 20.416], [9.808, 10.21, 18.205], [2.929, 8.24, 21.937], [3.009, 9.102, 16.252], [9.929, 0.548, 21.895], [3.228, 2.196, 15.209], [3.01, 4.683, 18.269], [2.923, 2.99, 21.943], [2.929, 9.673, 20.412], [8.181, 0.575, 19.938], [4.677, 5.826, 19.931], [9.277, 7.262, 16.874], [1.174, 1.837, 21.515], [2.93, 0.549, 21.88], [4.261, 2.424, 17.011], [4.829, 5.06, 15.829], [6.452, 9.824, 18.237], [6.413, 3.316, 16.389], [6.426, 4.422, 20.418], [8.172, 3.298, 20.123], [1.173, 7.088, 21.515], [0.736, 2.288, 17.586], [4.817, 10.068, 16.242], [8.173, 5.825, 19.934], [1.26, 4.252, 17.358], [6.536, 6.955, 17.713], [2.998, 10.141, 18.259], [1.171, 0.579, 19.934], [1.101, 8.732, 16.896], [6.432, 9.674, 20.413], [6.125, 8.456, 16.497], [8.027, 6.035, 12.226], [0.125, 7.823, 14.677], [3.253, 2.195, 13.234], [0.41, 9.813, 11.514], [1.546, 5.267, 12.002], [8.635, 7.498, 10.115], [6.83, 4.779, 12.24], [1.543, 7.589, 13.509], [2.029, 3.611, 15.637], [2.876, 5.582, 10.932]]}, "structure_after_r2SCAN": {"cell_angstrom": [10.5, 10.5, 27.0], "elements": "O O Si O O O O Si O O O Si O O O Si O Si Si O O O O O O O Si O Si Si O O O Si O O Si O Si O Si O O O O Si O O Si O Si O O O O Si O O Si O O Si Si O O Si Si O Si Si O O O O Hf O O O O O O O O O Hf Hf O Hf Hf O O Hf O Hf O O O Hf O Hf Hf O O O O O O Hf Hf O O O Hf Hf O O Hf O Hf O O Hf O O O Hf O O O O Hf Hf O Hf O O O Hf O O O O Hf Hf O O O Al Al O Al Al O O", "tags": "1000100110000110010010110010011010101111100110011111001110000100111100112212111222122212111221121121212122212211121212112222122111122211211121211111111111", "positions_angstrom": [[6.409, 8.955, 9.751], [10.329, 9.98, 5.274], [3.38, 1.358, 5.977], [6.757, 5.049, 8.171], [0.666, 9.505, 9.797], [6.169, 8.656, 5.474], [4.841, 9.188, 7.656], [3.328, 9.107, 11.491], [5.068, 5.595, 12.525], [3.032, 5.545, 5.049], [8.821, 7.913, 5.35], [7.364, 7.682, 6.018], [7.902, 3.769, 6.202], [5.215, 6.118, 9.892], [3.432, 1.896, 10.351], [0.332, 0.782, 6.093], [10.494, 8.426, 7.383], [4.286, 2.03, 8.952], [10.331, 9.633, 8.472], [9.469, 2.91, 8.198], [9.241, 4.967, 10.169], [4.723, 3.605, 8.798], [6.548, 4.092, 10.713], [5.406, 0.837, 9.147], [10.488, 4.592, 6.494], [1.016, 7.548, 5.084], [10.009, 3.714, 9.493], [3.54, 8.05, 5.712], [9.413, 3.357, 6.638], [4.279, 6.262, 11.185], [9.742, 2.64, 13.341], [0.295, 0.471, 7.696], [9.95, 2.529, 10.591], [10.304, 8.426, 5.752], [4.148, 7.75, 11.932], [1.853, 0.997, 5.657], [8.932, 1.671, 14.31], [7.771, 4.909, 15.767], [3.912, 1.522, 11.856], [2.726, 8.254, 14.23], [0.221, 2.436, 12.017], [9.912, 2.078, 5.77], [6.963, 6.157, 5.714], [7.612, 1.076, 13.479], [0.884, 4.47, 8.968], [3.625, 4.202, 5.815], [1.872, 6.428, 7.215], [1.757, 8.786, 11.929], [7.805, 8.444, 9.081], [3.764, 9.338, 9.96], [5.824, 4.656, 9.41], [0.855, 0.965, 12.064], [3.558, 1.579, 7.584], [3.666, 2.724, 5.126], [5.533, 1.714, 11.997], [5.127, 9.728, 9.128], [3.715, 10.447, 12.279], [4.324, 0.111, 5.51], [2.386, 6.914, 5.731], [5.187, 4.408, 6.183], [7.48, 7.823, 7.617], [9.142, 6.289, 11.099], [4.714, 9.126, 6.055], [2.556, 3.998, 7.039], [0.165, 6.513, 11.821], [0.133, 7.596, 16.041], [6.306, 2.086, 13.34], [1.156, 3.706, 12.021], [6.7, 4.818, 6.56], [1.29, 4.928, 7.451], [9.816, 0.331, 14.669], [8.746, 9.736, 8.845], [6.304, 6.043, 21.508], [1.054, 8.797, 19.748], [4.185, 6.652, 14.172], [1.046, 6.069, 19.556], [3.984, 7.588, 16.413], [2.281, 6.073, 13.299], [5.376, 2.111, 14.691], [4.558, 8.799, 19.736], [4.557, 0.824, 19.551], [6.305, 0.793, 21.504], [9.439, 9.388, 12.242], [2.802, 6.044, 21.502], [9.807, 9.917, 20.045], [8.053, 2.08, 21.141], [0.964, 6.263, 16.153], [8.053, 7.329, 21.138], [0.968, 0.641, 17.401], [2.091, 0.684, 15.532], [6.868, 3.613, 13.482], [4.554, 2.082, 21.135], [4.553, 3.548, 19.746], [4.704, 0.99, 17.515], [6.217, 4.685, 17.834], [9.804, 8.482, 21.573], [5.805, 7.792, 14.396], [7.94, 0.679, 17.231], [6.302, 8.484, 21.56], [4.599, 5.922, 17.428], [4.554, 7.334, 21.13], [8.294, 2.164, 15.727], [6.302, 3.234, 21.569], [6.45, 2.067, 17.393], [1.05, 3.545, 19.745], [9.801, 6.04, 21.508], [8.06, 8.794, 19.748], [8.89, 9.248, 14.038], [9.799, 4.664, 20.038], [9.801, 3.232, 21.566], [7.617, 9.796, 15.669], [9.746, 4.856, 17.897], [8.113, 5.94, 17.364], [2.801, 4.665, 20.038], [9.678, 10.399, 17.864], [2.808, 8.484, 21.559], [2.838, 9.272, 15.878], [9.808, 0.792, 21.517], [3.041, 2.38, 14.949], [2.882, 4.906, 17.901], [2.802, 3.233, 21.565], [2.807, 9.916, 20.034], [8.06, 0.818, 19.56], [4.555, 6.069, 19.553], [9.104, 7.517, 16.537], [1.052, 2.08, 21.137], [2.809, 0.792, 21.502], [3.952, 2.587, 16.753], [4.814, 5.133, 15.5], [6.331, 10.046, 17.897], [6.353, 3.589, 15.935], [6.304, 4.665, 20.04], [8.051, 3.541, 19.745], [1.051, 7.331, 21.137], [0.586, 2.466, 17.219], [4.654, 10.184, 15.924], [8.052, 6.068, 19.556], [1.117, 4.44, 17.022], [6.377, 7.169, 17.386], [2.864, 10.311, 17.895], [1.05, 0.822, 19.556], [0.97, 8.886, 16.592], [6.311, 9.917, 20.034], [6.02, 8.669, 16.149], [8.038, 6.056, 12.257], [-0.041, 7.959, 14.377], [3.243, 2.41, 12.992], [0.398, 9.93, 11.419], [1.577, 5.308, 11.851], [8.613, 7.454, 10.09], [6.761, 4.872, 12.249], [1.312, 7.558, 13.195], [1.841, 3.816, 15.287], [2.868, 5.684, 10.777]]}, "run_times": ["melt and quench of 2 cells with the learned potential PET-MAD, 64 runs (154 atoms): 1,910 to 7,190 s each on 4 vCPUs (AMD EPYC, Intel Xeon).", "r²SCAN relaxation, 128 runs (154 atoms): 103 to 840 s each on 16 vCPUs (AMD EPYC, Intel Xeon).", "HSE06 single point, 4 runs (154 atoms): 361 to 595 s each on 16 vCPUs (AMD EPYC)."]}